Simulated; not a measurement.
{"formula": "CaRhPd2B", "space_group": "P4/mmm", "property": "electric field gradients and quadrupole couplings", "method": {"name": "r²SCAN", "program": "our DFT code", "known_error": "In our tests on 74 crystals, 83 quadrupole couplings of various elements lay typically 10% from the measured ones, and within 25% four times in five, though small ones can be far off."}, "notes": ["The gradients are for atoms at rest. Vzz is the tensor's principal value of largest size. A coupling is the size of eQVzz/h, for the isotope's tabulated quadrupole moment Q (Stone, IAEA, INDC(NDS)-0833, 2021).", "The gradient at Pd is what is left of large parts that cancel. In our repeats of gradients over 0.3 × 10²¹ V/m² that passed our other checks, our DFT code's and VASP's sizes differed by over a quarter at 3 of 36 sites of Pd and 12 of 55 of Pt."], "caution": "Some of these results are doubtful; see the notes after them.", "structure": {"cell": {"a": 4.262, "c": 4.148}, "sites": [["Ca", "1a", 0, 0, 0], ["Rh", "1c", 0.5, 0.5, 0], ["Pd", "2e", 0, 0.5, 0.5], ["B", "1d", 0.5, 0.5, 0.5]], "relaxed_in": "r²SCAN", "starting_structure": "a calculated one from the Alexandria database"}, "values": {"sites": {"Ca": {"Vzz_1e21_V_per_m2": 0.92, "asymmetry": 0.0, "isotope": "43Ca", "quadrupole_coupling_size_MHz": 0.904, "highest_NQR_line_MHz": 0.194}, "Rh": {"Vzz_1e21_V_per_m2": -1.1, "asymmetry": 0.0}, "Pd": {"Vzz_1e21_V_per_m2": -5.24, "asymmetry": 0.91, "isotope": "105Pd", "quadrupole_coupling_size_MHz": 83.6, "highest_NQR_line_MHz": 22.5}, "B": {"Vzz_1e21_V_per_m2": -0.38, "asymmetry": 0.0, "Vzz_axis": "along c (towards a neighbouring Rh)", "isotope": "11B", "quadrupole_coupling_size_MHz": 0.372, "highest_NQR_line_MHz": 0.186}}}, "ground_state": {"method": "r²SCAN", "program": "our DFT code", "energy_above_hull_meV_per_atom": 78, "magnetic_order": "none"}, "notes_on_the_results": {"notes": ["By Löwdin's projections, B's p orbital along the axis of Vzz holds 0.85 electrons, and the two across it 0.86 each on average. These counts move charge from anions to cations, so they compare only between sites with like neighbours, and to about 0.03 electron. In our tests an imbalance of under 0.2 electron followed the gradient poorly.", "At Ca, Rh and Pd, a coarser mesh of k-points may change the gradient by up to a quarter, or by 0.04 × 10²¹ V/m² where it is small.", "Where the asymmetry is near 1, Vzz's sign and axis say little."]}, "run_times": {"this_property": ["Our DFT code, r²SCAN single point with electric field gradients, 2 runs (5 atoms): 13 s (2,420 k-points) and 23 s (5,096 k-points) on 4 vCPUs (AMD EPYC).", "Our DFT code, r²SCAN single point (5 atoms, 1,134 k-points): 15 s on 4 vCPUs (AMD EPYC).", "Together these used 3.4 vCPU-minutes."]}}